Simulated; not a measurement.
{"formula": "Tl2CePuS4", "space_group": "P2/m", "property": "magnetic ground state among collinear orders", "method": {"name": "r²SCAN+rVV10", "program": "dft", "known_error": "On compounds of Ce, Yb and the actinides in our tests, it told rightly whether a magnet has a net moment or is an antiferromagnet in 29 of 41, and gave moments to 30 of 43 that have no magnetic order."}, "notes": ["The moments are spins alone, and a site's is that within a sphere whose radius is about 0.4 of its atom's shortest bond.", "The values with spin–orbit coupling rest on a further run, with no atom moved and the spins started along c. All the others leave it out. A small change in Ce's spin doesn't show that the coupling matters little.", "r²SCAN leaves the 4f electron of trivalent Ce at the Fermi level, which can make an insulator a metal. A partly filled 4f shell has several states in r²SCAN, and a calculation can end in one that is up to 0.1 eV per atom above the lowest.", "A partly filled 5f shell has several states in r²SCAN, and a calculation can end in one that is up to 0.1 eV per atom above the lowest, with another gap and another ranking of the magnetic orders.", "The moments on plutonium are the spins alone, without the orbital moment, which opposes the spin and is usually as large or larger. The real moments on plutonium, and their order, may be quite different, or they may vanish. With five 5f electrons plutonium's real moment is about 1 μB at most, and with six it is zero, so a larger spin here doesn't mean a larger real moment.", "r²SCAN puts the filled 5f levels of plutonium too high and the empty ones too low, so the real gap may be much wider than r²SCAN's.", "The moment on Ce is the spin alone, without the orbital moment, which opposes the spin and is usually larger."], "caution": "Some of these results are doubtful; see the notes after them.", "structure": {"cell": {"a": 7.179, "b": 4.163, "c": 7.753, "beta": 108.08}, "sites": [["Tl", "1a", 0, 0, 0], ["Tl", "1e", 0.5, 0.5, 0], ["Ce", "1f", 0, 0.5, 0.5], ["Pu", "1g", 0.5, 0, 0.5], ["S", "2m", 0.2398, 0, 0.7054], ["S", "2n", 0.2705, 0.5, 0.2972]], "relaxed_in": "r²SCAN+rVV10", "starting_structure": "a calculated one from the Alexandria database"}, "values": {"magnetic_order": "antiferromagnetic", "kind_of_order_is_decided_in_this_method": true, "net_moment_μB_per_formula_unit": 0.0, "site_moments_μB": {"Ce": [0.98, -0.98], "Pu": [4.72, -4.72]}, "with_spin_orbit": {"sizes_of_spin_moments_μB": {"Ce": 0.97, "Pu": 4.53}}, "without_it_on_the_same_k_points": {"sizes_of_spin_moments_μB": {"Ce": 0.98, "Pu": 4.72}}}, "ground_state": {"method": "r²SCAN+rVV10", "program": "dft", "energy_above_hull_meV_per_atom": 1}, "notes_on_the_results": {"notes": ["By their coarse meshes of k-points, the list's energies can be several meV off.", "Pu spins are opposed in all of the Pu–Pu pairs at 4.16 Å. Ce spins are opposed in all of the Ce–Ce pairs at 4.16 Å. The spins form alternating (110) layers, 3.6 Å apart.", "This is the lowest state found from seven collinear starts. The list's distances and energies, per Ce or Pu atom, are from rougher runs with fewer k-points, on the structure relaxed from parallel spins. With the two compared states relaxed and with the full k-points, this state lies 3.6 meV per Ce or Pu atom below the state that parallel spins led to. Some spins of a parallel start turned over by themselves, so there is no relaxed parallel state to compare with. The list leaves out further states, from −41 up."]}}